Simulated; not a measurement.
{"formula": "SrAg2MnV2O8", "space_group": "C2/c", "property": "surface energy and band edges", "of": {"face": "(1 0 -2)", "termination": "Ag (out of AgO), with O at 1.15 Å, O at 1.59 Å, O at 1.75 Å, V at 2.29 Å, O (out of AgO) at 2.46 Å and SrMn at 2.66 Å beneath it as cut"}, "method": {"name": "r²SCAN+U (U = 1.7 eV on Mn and 1 eV on V) on a slab", "program": "dft"}, "notes": ["The cut isn't flat, but goes round some atoms.", "With a U, the d or f electrons at a face may have several states, and no other was sought.", "The slab is bare and stoichiometric. A learned potential (PET-OMat) chose its cut and starting positions, from which r²SCAN+U relaxed it, with its middle held.", "The remaining notes are on the crystal's structure and ground state.", "In our tests on oxides, the gap in r²SCAN with a U missed measured ones by 0.5 eV on average, and was about as often too wide as too narrow.", "r²SCAN+U can choose the wrong magnetic order, or give one to a crystal that really has none."], "caution": "Some of these results are doubtful; see the notes after them.", "values": {"surface_energy_J_per_m2": null, "ionisation_energy_eV": null, "electron_affinity_eV": null}, "structure": {"cell": {"a": 9.764, "b": 5.605, "c": 13.789, "beta": 90.55}, "sites": [["Ag", "8f", 0.1623, 0.4484, 0.0959], ["Sr", "4e", 0, 0.9169, 0.25], ["Mn", "4a", 0, 0, 0], ["V", "8f", 0.1735, 0.4607, 0.3696], ["O", "8f", 0.0724, 0.2088, 0.3812], ["O", "8f", 0.112, 0.308, 0.9401], ["O", "8f", 0.1589, 0.097, 0.5977], ["O", "8f", 0.1677, 0.4408, 0.7536]], "relaxed_in": "r²SCAN+U (U = 1.7 eV on Mn and 1 eV on V)", "starting_structure": "a measured one from the Crystallography Open Database", "slab": {"atoms": 112, "thickness_A": 11.3, "surface_cell": {"a": 5.61, "b": 23.8, "gamma": 90.0}}}, "ground_state": {"method": "r²SCAN+U", "program": "dft", "energy_above_hull_meV_per_atom": 23, "magnetic_order": "ferromagnetic", "kind_of_order_is_decided_in_this_method": false}, "notes_on_the_results": {"notes": ["More than 3.5 Å below the face, neighbouring atoms move 0.5 Å against each other as the slab relaxes, so it may no longer be a piece of this crystal. So its figures are unreliable, and none is given as a value.", "The cut breaks 9.0 Ag–O (2.34 to 2.55 Å), 6.0 Mn–O (2.14 to 2.21 Å) and 3.0 Sr–O (2.62 Å) bonds per nm², besides 9.0 Ag–O (2.68 to 3.06 Å) contacts, for the two new faces together.", "The remaining notes are on the crystal's structure and ground state.", "The magnetic order is undecided, since the lowest states are too close to rank with confidence."], "on_the_method": {"known_error": "None applies, since it gives no value."}}, "run_times": {"this_property": ["The learned potential PET-OMat, first guess at the structure, which DFT may not use (28 atoms): 8 s on 4 vCPUs (Intel Xeon).", "The learned potential PET-OMat, screening and relaxations of candidate slabs, 4 runs: from 2.7 min (at most 96 atoms, 1 face) to 11 min (at most 96 atoms, 11 faces) on 16 vCPUs (AMD EPYC), summing to 25 min.", "r²SCAN+U relaxation in a fixed cell, 9 runs (spin-polarised, cell with vacuum): from 65 s (56 atoms, 6 k-points, 8 steps) to 8.8 min (140 atoms, 6 k-points, 10 steps) on 16 vCPUs (AMD EPYC), summing to 27 min.", "r²SCAN+U single point, 16 runs (spin-polarised): from 11 s (28 atoms, 40 k-points) to 3.4 min (140 atoms, 8 k-points, cell with vacuum) on 16 vCPUs (AMD EPYC), summing to 23 min.", "r²SCAN+U single point with band energies, 5 runs (spin-polarised): from 11 s (28 atoms, 30 k-points, bands at 1 k-point) to 9.1 min (140 atoms, 8 k-points, bands at 22 k-points, cell with vacuum) on 16 vCPUs (AMD EPYC), summing to 32 min.", "HSE06 single point with band energies (28 atoms, 30 k-points, bands at 3 k-points, spin-polarised): 66 s on 16 vCPUs (AMD EPYC).", "HSE06 single point, 4 runs (spin-polarised, cell with vacuum): from 4.1 min (56 atoms, 6 k-points) to 14 min (112 atoms, 3 k-points) on 16 vCPUs (AMD EPYC), summing to 29 min.", "Together these used 37 vCPU-hours.", "These runs were for 5 cuts of its faces together."]}}